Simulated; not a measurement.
{"property": "core-level binding energies and their shifts (XPS)", "surface": "Ir(111), with a quarter layer of O in fcc hollows (2×2)", "species": "AlMeCl2 (dichloro(methyl)aluminium), adsorbed whole. Its Al is bonded to 1 O of the surface; 1 of its Cl is bonded to 1 Ir of the surface.", "structure_from": "r²SCAN+rVV10 in our DFT code relaxed it, after a search with a learned potential. It's the lowest structure found in which the adsorbate stays whole, but the search also met a lower product of a reaction. In that functional it lies at -2.25 eV from the clean slab and the free adsorbate.", "series": ["Core levels after adsorption of the methylaluminium chlorides on Ir(111), with a quarter layer of O in fcc hollows (2×2), changing the number of Cl", "Core levels after adsorption of compounds of Al on Ir(111), with a quarter layer of O in fcc hollows (2×2), changing the ligands"], "slab": "The slab was cut from the bulk crystal, with 4 atomic layers. The lowest 2 are held at the bulk's places. Here its cell has 64 Ir, 4 O, Al, C, 3 H and 2 Cl in all, on 1.02 nm², which makes 0.98 of the added species per nm².", "definition": "A binding energy is the energy that takes one electron out of that atom's core shell, with the other electrons relaxed and the nuclei held, as in the main line of an X-ray photoelectron spectrum (XPS). It counts from the Fermi level. For a shift from a gas, the clean face's work function is added. A shift is this line less the other, so that a positive one is a higher binding energy. Its initial-state part is the change in the depth of the shell's Kohn–Sham level without a hole, and its final-state part is the rest, which is negative where the hole is better screened. Satellites, multiplets and vibrations are left out.", "method": "Plane-wave PAW DFT in VASP 6.6.1, in r²SCAN, RPBE and PBEsol, all on that one structure, with a cutoff of 450 eV, real-space projectors, Gaussian smearing of 0.15 eV, a shifted 3×3 mesh, and the Coulomb kernel cut off across the vacuum. The PAW files are Ir, O, Al_GW, C, H and Cl_GW. Each energy is the difference of two self-consistent total energies, with and without the hole (ΔSCF). The hole is spherical and has no spin, and the rest of the core is frozen. The runs have no spin. The electron goes to the Fermi level. Our own classical correction, for a charge and its mirror image with the calculated dipole, takes out the repulsion of the hole's periodic images. Charges are Bader's, from critic2, and count the hole's own. They're only a rough guide to a shift, since a hole makes its atom's basin swell, and the border between two atoms of one element moves easily. So a species' gain of Bader electrons overstates what the hole draws from the slab, most of all where its atom is bonded to the surface. A bond here is a distance within about 0.4 Å of the sum of two covalent radii.", "scale": "The calculation gives only differences, so each functional is made to match one measured line of each element, which no shift depends on: Al 2p3/2 at 72.7 eV from the Fermi level in aluminium (as given by Preobrajenski et al., 2021); Cl 2p3/2 at 207.39 eV in HCl gas (as given by Beach, 1985); C 1s at 290.84 eV in CH4 gas (as given by Wang and Chong, 2025); Ir 4f7/2 at 60.8 eV from the Fermi level in iridium (as given by the X-Ray Data Booklet); O 1s at 539.9 eV in H2O gas (as given by Ozaki et al., 2016).", "known_errors": "Our lab check was on faces of metals, clean and with atoms or small molecules. r²SCAN missed 19 measured shifts of the substrate's own top atoms by 0.07 eV on average, or 20% of their mean size (RPBE by 0.06 eV and PBEsol by 0.06 eV), and by 0.1 at most, and had the right sign in 15 of the 15 of 0.2 eV or more. It missed 34 binding energies by 0.20 eV on average, or 0.05% (RPBE by 0.26 eV and PBEsol by 0.27 eV), and by 0.7 at most. In a change of those from one species or surface to another it missed by 0.29 eV, or 23% of the changes' mean size. That met our own marks. It had no case like this one, with such a species on this sort of substrate, so these values' errors may be larger. The scale of Al is set in a metallic crystal, and carries over to other materials less well. On such scales r²SCAN's binding energies of gases were off from measurements by -0.1 to +0.1 eV for Sn, -1.2 to -0.3 eV for Ti, -1.1 to -0.3 eV for Cr, +0.3 to +0.4 eV for Fe and +0.2 to +0.9 eV for Co (at most 0.3%), and no other element was tested. A distance between such a line and another element's has that error too, and shifts between like compounds should be surer. On the molecules by which we chose the PAW files, r²SCAN's shifts differed on average from those of all-electron PySCF, whose whole core relaxes, by 0.15 eV for Al (6%; 6 molecules; 0.09 eV in the final-state part alone), 0.09 eV for Cl (3%; 7 molecules; 0.03 eV in the final-state part alone), 0.05 eV for C (1%; 10 molecules; 0.03 eV in the final-state part alone) and 0.03 eV for O (2%; 8 molecules; 0.05 eV in the final-state part alone). No all-electron calculation has tested the frozen core of Ir. In tests on Al, Cu or Ru, a line moved by 0.02 eV on average and 0.07 at most with the holes twice as far apart, at the same coverage (6 holes, in PBEsol); by 0.01 eV on average and 0.02 at most with a finer k-mesh (6 holes, in PBEsol); by 0.04 eV on average and 0.14 at most with a cutoff of 600 eV and exact projectors (6 holes, in r²SCAN). At the top of a tall species the holes' distance moved one by 0.11 eV. No thicker slab of a metal was tested. No shift of a surface species from a free molecule was checked against measurements, and such a one also has the error of the face's vacuum level. The lines are for this coverage, and include the field of the species in the other cells. In three PBEsol tests outside metals, a quarter of the coverage moved a line by 0.14 to 0.37 eV, or 14 to 27% of the species' change to the vacuum level. A line also depends on its structure: bonds 0.02 Å shorter moved one molecule's Hf 4f by 0.22 eV.", "substrate": {"about": "Its own lines are of a hole in a supercell of 64 atoms of the bulk crystal, at the slab's calculated lattice. The scales' crystals have lattices of their own, so even a pure metal's line can differ a little from the one that sets its scale.", "binding_energy_eV": {"Ir 4f7/2": {"r²SCAN": 60.81, "RPBE": 60.81, "PBEsol": 60.81}}, "clean_face's_work_function_eV": {"r²SCAN": 5.71, "RPBE": 5.47, "PBEsol": 5.73}, "work_function_with_the_species_in_r²SCAN_eV": 5.9}, "lines": [{"line": "Al 2p3/2", "atom": "Al1", "which_is": "Al in AlMeCl2, bonded to C and 2 Cl, and to O of the surface", "atoms_like_it_with_itself": 1, "bond_lengths_ang": {"C": [1.93], "Cl": [2.13, 2.3], "surface O": [1.82]}, "height_over_the_clean_face's_outermost_heavy_atom_ang": 1.8, "binding_energy_eV": {"r²SCAN": 73.38, "RPBE": 73.43, "PBEsol": 73.28}, "shifts": [{"from": "free AlMeCl2's Al bonded to C and 2 Cl", "eV": {"r²SCAN": -2.45, "RPBE": -2.46, "PBEsol": -2.37}, "initial-state_part_in_r²SCAN_eV": -0.4, "final-state_part_in_r²SCAN_eV": -2.05}], "in_r²SCAN": {"bader_charge_without_and_with_the_hole_e": [2.35, 2.52], "species'_gain_of_bader_electrons_with_the_hole": 0.41, "correction_for_the_hole's_images_already_included_eV": -0.11}}, {"line": "Cl 2p3/2", "atom": "Cl2", "which_is": "Cl in AlMeCl2, bonded to Al, and to Ir of the surface", "atoms_like_it_with_itself": 1, "bond_lengths_ang": {"Al": [2.3], "surface Ir": [2.43]}, "height_over_the_clean_face's_outermost_heavy_atom_ang": 1.2, "binding_energy_eV": {"r²SCAN": 198.37, "RPBE": 198.46, "PBEsol": 198.45}, "shifts": [{"from": "free AlMeCl2's Cl bonded to Al", "eV": {"r²SCAN": -1.81, "RPBE": -1.89, "PBEsol": -1.72}, "initial-state_part_in_r²SCAN_eV": 1.08, "final-state_part_in_r²SCAN_eV": -2.89}], "in_r²SCAN": {"bader_charge_without_and_with_the_hole_e": [-0.61, -0.04], "species'_gain_of_bader_electrons_with_the_hole": 0.42, "correction_for_the_hole's_images_already_included_eV": -0.04}}, {"line": "C 1s", "atom": "C3", "which_is": "C in AlMeCl2, bonded to 3 H and Al", "atoms_like_it_with_itself": 1, "bond_lengths_ang": {"H": [1.09, 1.09, 1.09], "Al": [1.93]}, "height_over_the_clean_face's_outermost_heavy_atom_ang": 3.0, "binding_energy_eV": {"r²SCAN": 282.72, "RPBE": 282.94, "PBEsol": 282.87}, "shifts": [{"from": "free AlMeCl2's C bonded to 3 H and Al", "eV": {"r²SCAN": -1.94, "RPBE": -1.94, "PBEsol": -1.86}, "initial-state_part_in_r²SCAN_eV": -0.46, "final-state_part_in_r²SCAN_eV": -1.48}], "in_r²SCAN": {"bader_charge_without_and_with_the_hole_e": [-0.72, -1.36], "species'_gain_of_bader_electrons_with_the_hole": 0.27, "correction_for_the_hole's_images_already_included_eV": -0.35}}, {"line": "Cl 2p3/2", "atom": "Cl4", "which_is": "Cl in AlMeCl2, bonded to Al", "atoms_like_it_with_itself": 1, "bond_lengths_ang": {"Al": [2.13]}, "height_over_the_clean_face's_outermost_heavy_atom_ang": 2.3, "binding_energy_eV": {"r²SCAN": 198.01, "RPBE": 198.14, "PBEsol": 198.06}, "shifts": [{"from": "free AlMeCl2's Cl bonded to Al", "eV": {"r²SCAN": -2.19, "RPBE": -2.22, "PBEsol": -2.12}, "initial-state_part_in_r²SCAN_eV": -0.29, "final-state_part_in_r²SCAN_eV": -1.9}], "in_r²SCAN": {"bader_charge_without_and_with_the_hole_e": [-0.8, -0.01], "species'_gain_of_bader_electrons_with_the_hole": 0.26, "correction_for_the_hole's_images_already_included_eV": -0.19}}, {"line": "Ir 4f7/2", "atom": "Ir5", "which_is": "surface Ir bonded to 9 Ir, and to Cl of the species", "atoms_like_it_with_itself": 1, "bond_lengths_ang": {"Ir": "2.71 to 2.74", "species Cl": [2.43]}, "height_over_the_clean_face's_outermost_heavy_atom_ang": -1.2, "binding_energy_eV": {"r²SCAN": 60.44, "RPBE": 60.45, "PBEsol": 60.47}, "shifts": [{"from": "the substrate's own line", "eV": {"r²SCAN": -0.37, "RPBE": -0.36, "PBEsol": -0.34}, "initial-state_part_in_r²SCAN_eV": -0.42, "final-state_part_in_r²SCAN_eV": 0.05}], "in_r²SCAN": {"bader_charge_without_and_with_the_hole_e": [0.08, -0.08], "correction_for_the_hole's_images_already_included_eV": 0.0}}, {"line": "O 1s", "atom": "O6", "which_is": "surface O bonded to 3 Ir, and to Al of the species", "atoms_like_it_with_itself": 1, "bond_lengths_ang": {"Ir": [2.11, 2.13, 2.15], "species Al": [1.82]}, "height_over_the_clean_face's_outermost_heavy_atom_ang": 0.1, "binding_energy_eV": {"r²SCAN": 530.48, "RPBE": 530.57, "PBEsol": 530.79}, "in_r²SCAN": {"bader_charge_without_and_with_the_hole_e": [-1.15, -0.81], "correction_for_the_hole's_images_already_included_eV": -0.01}}], "agreement_of_the_functionals": {"shifts_whose_sign_they_agree_on": 5, "shifts_whose_sign_they_disagree_on": 0, "their_mean_span": "0.09 eV, or 5% of the shifts' mean size"}, "clean_face's_top_atoms'_binding_energies_in_r²SCAN_eV": ["O bonded to 3 Ir, 0.0 Å deep: 530.22", "Ir bonded to O and 9 Ir, 1.2 Å deep: 60.71", "Ir bonded to 9 Ir, 1.3 Å deep: 60.08", "Ir bonded to 12 Ir, 3.4 Å deep: 60.88"], "structure": {"about": "In Å, with z along the outward normal. The atoms with lines are numbered, and the rest of the species and the slab's nearest atoms follow.", "cell_ang": [[10.844, 0.0, 0.0], [-5.422, 9.391, 0.0], [0.0, 0.0, 22.0]], "atoms": ["Al1 0.00 0.00 0.00", "Cl2 -1.85 -1.25 -0.55", "C3 1.13 -1.03 1.17", "Cl4 -0.69 1.95 0.48", "Ir5 -1.95 -1.33 -2.98", "O6 0.71 0.19 -1.66", "H 0.64 -1.26 2.12", "H 2.06 -0.50 1.39", "H 1.40 -1.99 0.71", "Ir 0.76 -1.41 -3.04", "Ir -0.66 1.05 -3.05", "Ir 2.14 1.03 -3.02", "Ir -1.97 -2.90 -5.21", "Ir -0.62 -0.57 -5.23", "Ir -3.31 -0.57 -5.22", "Ir -0.56 -3.68 -2.99", "Ir -3.28 1.06 -2.99", "Ir -3.39 -3.66 -2.99", "Ir -4.69 -1.41 -2.98", "O -1.97 -4.47 -1.77", "O -4.68 0.22 -1.78", "Ir 3.45 -1.34 -3.06", "Ir 0.74 3.34 -3.05"]}, "run_times": ["the ground state of a slab in VASP, in PBEsol and then RPBE and then r²SCAN (75 atoms): 2,293 s on 16 vCPUs (Intel Xeon).", "a core hole of a slab in VASP, in PBEsol and then RPBE and then r²SCAN, 6 runs (75 atoms): 1,829 to 3,648 s each on 16 vCPUs (AMD EPYC, Intel Xeon)."]}